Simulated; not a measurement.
{"formula": "K2LiSrCl5", "space_group": "Cmc2_1", "property": "band gap", "method": {"name": "HSE06, without phonons or spin–orbit coupling, but for the values that name the coupling", "program": "dft"}, "caution": "The crystal's structure or ground state is in some doubt; see the notes after the results.", "structure": {"cell": {"a": 4.251, "b": 17.743, "c": 12.717}, "sites": [["K", "4a", 0, 0.1078, 0], ["K", "4a", 0, 0.1225, 0.3863], ["Li", "4a", 0, 0.4983, 0.2252], ["Sr", "4a", 0, 0.2039, 0.6863], ["Cl", "4a", 0, 0.0428, 0.6596], ["Cl", "4a", 0, 0.2909, 1.0341], ["Cl", "4a", 0, 0.3009, 0.337], ["Cl", "4a", 0, 0.3662, 0.6882], ["Cl", "4a", 0, 0.5003, 0.9072]], "relaxed_in": "r²SCAN+rVV10", "starting_structure": "a calculated one from the Alexandria database"}, "values": {"band_gap_eV": 6.54, "gap_type": "direct", "valence_top_at": "Γ", "conduction_bottom_at": "Γ", "least_direct_gap_eV": 6.54, "band_gap_with_spin_orbit_eV": 6.53}, "ground_state": {"method": "r²SCAN+rVV10", "program": "dft", "energy_above_hull_meV_per_atom": 24, "band_gap_eV": 5.71, "magnetic_order": "none"}, "notes_on_the_results": {"notes": ["The gap with spin–orbit coupling is HSE06's, less the 0.01 eV that the coupling takes from the gap in r²SCAN on this structure.", "The remaining notes are on the crystal's structure and ground state.", "The crystal's relaxation moved far from the starting structure."], "on_the_method": {"known_error": "In our tests on 19 halides to which it gave over 6 eV, HSE06 was 2 eV narrower than the measured gap on average."}}, "run_times": {"this_property": ["HSE06 single point with band energies (18 atoms, 12 k-points, bands at 3 k-points): 25 s on 16 vCPUs (Intel Xeon).", "r²SCAN single point, 2 runs (18 atoms): 21 s (24 k-points) and 41 s (96 k-points) on 4 vCPUs (Intel Xeon).", "r²SCAN single point with band energies (18 atoms, 24 k-points, bands at 48 k-points): 27 s on 16 vCPUs (Intel Xeon).", "r²SCAN single point with band energies (18 atoms, 24 k-points, bands at 9 k-points): 19 s on 4 vCPUs (Intel Xeon).", "r²SCAN+SOC single point with band energies (18 atoms, 24 k-points, with a search for the band edges over many further k-points): 2.4 min on 16 vCPUs (Intel Xeon).", "Together these used 57 vCPU-minutes.", "Of these, the runs added for a study of the band edges with spin–orbit coupling (methods run: r²SCAN, r²SCAN+SOC) used 50 vCPU-minutes.", "A calculation may also rest on runs that weren't added for it."]}}